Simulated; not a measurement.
{"formula": "Sr2ZnPtO6", "space_group": "C2/m", "property": "Bader charges", "method": {"name": "r²SCAN, with Bader's analysis of the density", "program": "our DFT code", "known_error": "In our tests on over 100 crystals, our DFT code's and VASP's mean charges of an element differed by 0.01 e in the median, and by about 0.3 e at most, in perchlorates, where our DFT code's match a calculation with all the electrons."}, "notes": ["A Bader charge is not an oxidation state: in a salt it's usually smaller, and in an alloy it also counts how the atoms share the space.", "Our own script averages the atoms' charges, and gives any maximum of the density on a bond between two like atoms of a non-metal or metalloid to those atoms.", "Electrons between the atoms, as in an electride, count as an atom's unless the density has a maximum there.", "The values leave out spin–orbit coupling.", "The remaining notes are on the crystal's structure and ground state.", "Without a U, r²SCAN can turn an insulating oxide or halide with moments into a metal.", "The magnetic orders were compared without spin–orbit coupling, which is strong on Pt, and can change which is lowest.", "r²SCAN can give a metal moments that are too large, or that the real one lacks, and can choose the wrong order."], "caution": "The crystal's structure or ground state is in some doubt; see the notes after the results.", "values": {"mean_charges_e": {"Sr": 1.64, "Zn": 1.45, "Pt": 1.92, "O": -1.11}, "mean_basin_volumes_Å3": {"Sr": 15.8, "Zn": 8.0, "Pt": 10.9, "O": 12.3}}, "structure": {"cell": {"a": 9.667, "b": 5.567, "c": 5.678, "beta": 125.69}, "sites": [["Sr", "4i", 0.2502, 0, 0.7473], ["Zn", "2a", 0, 0, 0], ["Pt", "2d", 0, 0.5, 0.5], ["O", "4i", 0.256, 0, 0.1929], ["O", "8j", 0.0338, 0.2547, 0.2919]], "relaxed_in": "r²SCAN", "starting_structure": "a calculated one from the Open Quantum Materials Database"}, "ground_state": {"method": "r²SCAN", "program": "our DFT code", "energy_above_hull_meV_per_atom": 34, "magnetic_order": "ferromagnetic"}, "notes_on_the_results": {"notes": ["The remaining notes are on the crystal's structure and ground state.", "The crystal's relaxation began in space group P-1 with 10 atoms in the primitive cell, and ended within 0.03 Å of the higher symmetry of space group C2/m.", "Spin–orbit coupling takes the ground state's density of states at the Fermi level from 0.37 to 0.26 per eV per atom.", "By the formula's charges, its Pt has four 5d electrons, and in an octahedron spin–orbit coupling usually leaves such an ion with no moment (J = 0). So the real crystal may well have no moments on Pt, and no order of them. In our tests K₂OsBr₆ and Ba₂YIrO₆ kept their moments even with the coupling, though both are really non-magnetic (Warzanowski et al., doi:10.1103/PhysRevB.108.125120, 2023; and Hammerath et al., arXiv:1707.06027, 2017)."]}, "run_times": {"this_property": ["Our DFT code, r²SCAN single point with Bader charges (10 atoms, 800 k-points, spin-polarised): 53 s on 16 vCPUs (AMD EPYC)."]}}